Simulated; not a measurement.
{"formula": "Ac2SbH3", "space_group": "C2/m", "property": "relaxed structure and formation energy", "method": {"name": "r²SCAN", "program": "dft", "known_error": "On compounds other than oxides and halides in our tests, it missed measured formation enthalpies by 0.06 eV per atom and volumes by 1.6% on average."}, "notes": ["A learned potential took the relaxation's first steps, and DFT finished it. No distortion of lower symmetry was looked for, except any that an order of spins or orbitals brings, so the crystal may be unstable against one.", "The values with spin–orbit coupling rest on a further run, with no atom moved. All the others leave it out.", "The hull is built from a list of measured and predicted phases of these elements, in the same method. Most of those were relaxed by a learned potential and then loosely by DFT, which in a few left the potential's cell as it was.", "The formation energy leaves out zero-point energy, which matters with so much hydrogen.", "A label such as Ac1 counts that element's sites, in the structure's order.", "The formation energy is relative to fcc Ac, rhombohedral Sb and H₂ molecules.", "Our list of phases has no other structure of this formula, so none was compared.", "Actinium has no stable isotope, so this crystal is radioactive.", "The gap in r²SCAN is typically 20 to 30% too narrow, by our tests."], "values": {"formation_energy_eV_per_atom": -0.934, "energy_above_hull_meV_per_atom": 21, "cohesive_energy_eV_per_atom": 3.7, "band_gap_eV": 1.23, "gap_is_direct": false, "least_direct_gap_eV": 1.36, "density_g_per_cm3": 7.55, "volume_Å3_per_atom": 21.21, "magnetic_order": "none", "formation_energy_with_spin_orbit_eV_per_atom": -0.934, "band_gap_with_spin_orbit_eV": 1.14, "least_direct_gap_with_spin_orbit_eV": 1.3, "dimensions_of_bonding": 3, "is_polar": false, "nearest_neighbours_Å": {"H–H": 2.34, "Ac–H": 2.43, "Ac–Sb": 3.38}, "neighbours": {"Ac1": "5 H (2 at 2.43, 1 at 2.54 and 2 at 2.55 Å), 4 Sb (2 at 3.48 and 2 at 3.59 Å) and 7 Ac at 3.83 to 4.32 Å", "Ac2": "6 H at 2.43 to 2.73 Å, 3 Sb (2 at 3.38 and 1 at 3.47 Å) and 2 Ac at 4.05 Å", "Sb": "7 Ac at 3.38 to 3.59 Å", "H1": "1 H at 2.34 Å and 4 Ac (1 at 2.54, 1 at 2.55 and 2 at 2.73 Å)", "H2": "1 H at 2.34 Å and 4 Ac (1 at 2.55, 1 at 2.57 and 2 at 2.71 Å)", "H3": "3 Ac at 2.43 Å"}, "lowest_mixture_of_other_formulas": [{"formula": "AcH3", "space_group": "Fm-3m", "share_of_atoms": 0.667, "formation_energy_eV_per_atom": -0.675, "structure_is_from": "the Materials Project"}, {"formula": "AcSb", "space_group": "Fm-3m", "share_of_atoms": 0.333, "formation_energy_eV_per_atom": -1.515, "structure_is_by_analogy": true}], "energy_above_that_mixture_meV_per_atom": 21}, "structure": {"cell": {"a": 16.527, "b": 4.324, "c": 7.854, "beta": 114.92}, "sites": [["Ac", "4i", 0.0276, 0, 0.2627], ["Ac", "4i", 0.2946, 0, 0.3047], ["Sb", "4i", 0.3689, 0, 0.9525], ["H", "4i", 0.0946, 0, 0.6211], ["H", "4i", 0.1935, 0, 0.4788], ["H", "4i", 0.4362, 0, 0.5808]], "relaxed_in": "r²SCAN", "before_relaxation": {"source": "a calculated one from the Alexandria database", "space_group": "C2/m", "cell": {"a": 16.461, "b": 4.305, "c": 7.81, "beta": 114.78}, "sites": [["Ac", "4i", 0.0274, 0, 0.2627], ["Ac", "4i", 0.2952, 0, 0.3061], ["Sb", "4i", 0.369, 0, 0.9516], ["H", "4i", 0.0956, 0, 0.6211], ["H", "4i", 0.1938, 0, 0.4803], ["H", "4i", 0.437, 0, 0.5806]]}}, "notes_on_the_results": {"notes": ["Through its 5 H, Ac1 shares faces with 2 Ac, an edge with 1 Ac, and corners with 5 Ac (Ac–H–Ac 114 to 125°). Through its 6 H, Ac2 shares faces with 2 Ac, edges with 4 Ac, and corners with 3 Ac (Ac–H–Ac 114 to 119°). That count leaves out Sb.", "No moments survive from a start with parallel spins.", "The band gap is indirect, from a point near k = (0, 0.06, 0) to a point near k = (1, 0.25, 0). The least direct gap lies at a point near k = (0.62, 0, −0.34). Here k is in the reciprocal axes of the conventional cell."]}, "run_times": {"relaxation_and_ground_state": ["The learned potential PET-MAD, first guess at the structure, which DFT may not use (12 atoms): 9 s on 4 vCPUs (Intel Xeon).", "r²SCAN single point, 3 runs (12 atoms): from 9 s (24 k-points) to 32 s (160 k-points) on 4 vCPUs, summing to 65 s.", "r²SCAN relaxation (12 atoms, 48 k-points, 6 steps): 14 s on 16 vCPUs (AMD EPYC).", "r²SCAN single point with band energies (12 atoms, 48 k-points, bands at 92 k-points): 7 s on 16 vCPUs (AMD EPYC).", "r²SCAN single point with band energies, 2 runs (12 atoms, 48 k-points): 24 s (bands at 39 k-points) and 25 s (bands at 41 k-points) on 4 vCPUs (Intel Xeon).", "r²SCAN+SOC single point with band energies (12 atoms, 24 k-points, bands at 14 k-points): 27 s on 16 vCPUs (Intel Xeon).", "Together these used 21 vCPU-minutes."]}}